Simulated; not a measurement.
{"formula": "Mg3In", "space_group": "Pmmm", "property": "electric field gradients and quadrupole couplings", "method": {"name": "r²SCAN", "program": "dft", "known_error": "In our tests on 74 crystals, 83 quadrupole couplings of various elements lay typically 10% from the measured ones, and within 25% four times in five, though small ones can be far off."}, "notes": ["The gradients are for atoms at rest. Vzz is the tensor's principal value of largest size. A coupling is the size of eQVzz/h, for the isotope's tabulated quadrupole moment Q (Stone, IAEA, INDC(NDS)-0833, 2021). A site's number counts its element's sites in the structure's order.", "Spin–orbit coupling is left out, which can move the gradients at and beside In. In our tests it moved some heavy elements' by next to nothing, and Bi's in Bi₂Se₃ by over half."], "caution": "Some of these results are doubtful; see the notes after them.", "structure": {"cell": {"a": 3.258, "b": 4.421, "c": 6.269}, "sites": [["Mg", "1a", 0, 0, 0], ["Mg", "2t", 0.5, 0.5, 0.2507], ["In", "1c", 0, 0, 0.5]], "relaxed_in": "r²SCAN", "starting_structure": "a calculated one from the Alexandria database"}, "values": {"sites": {"Mg1": {"Vzz_1e21_V_per_m2": 0.15, "asymmetry": 0.45, "isotope": "25Mg", "quadrupole_coupling_size_MHz": 0.711, "highest_NQR_line_MHz": 0.206}, "Mg2": {"Vzz_1e21_V_per_m2": -0.28, "asymmetry": 0.38, "isotope": "25Mg", "quadrupole_coupling_size_MHz": 1.37, "highest_NQR_line_MHz": 0.4}, "In": {"Vzz_1e21_V_per_m2": 7.13, "asymmetry": 0.08, "Vzz_axis": "along a (towards a neighbouring In)", "isotope": "115In", "quadrupole_coupling_size_MHz": 133, "highest_NQR_line_MHz": 22.2}}}, "ground_state": {"method": "r²SCAN", "program": "dft", "energy_above_hull_meV_per_atom": 31, "magnetic_order": "none"}, "notes_on_the_results": {"notes": ["By Löwdin's projections, In's p orbital along the axis of Vzz holds 0.85 electrons, and the two across it 1.22 each on average. These counts move charge from anions to cations, so they compare only between sites with like neighbours, and to about 0.03 electron. In our tests such counts followed large changes of a gradient, but not always those of about 10%.", "At Mg1 and Mg2, a coarser mesh of k-points may change the gradient by up to a quarter, or by 0.04 × 10²¹ V/m² where it is small.", "The remaining notes are on the crystal's structure and ground state.", "The crystal lies 31 meV per atom above another structure of this formula, one from the Materials Project in space group R-3m."]}, "run_times": {"this_property": ["r²SCAN single point with electric field gradients, 2 runs (4 atoms): 15 s (4,212 k-points) and 24 s (11,050 k-points) on 16 vCPUs (Intel Xeon).", "r²SCAN single point (4 atoms, 2,310 k-points): 32 s on 4 vCPUs (Intel Xeon).", "Together these used 13 vCPU-minutes."]}}